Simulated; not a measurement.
{"step": "Si–H + H′₂ → Si–H′ + HH′", "site": "a dangling bond on Si, backed by three N", "place": "1.0 Å into the amorphous Si₃N₄ from interface 2, the N face, (000-1), of GaN under Si₃N₄", "stack": "Si₃N₄ on the polar faces of GaN", "series": ["a molecule that takes the H off one passivated site (at H168, a dangling bond on Si, backed by three N) in a stack of Si₃N₄ on the polar faces of GaN, by the molecule", "the step X–H + H′₂ → X–H′ + HH′ (X is the site's own atom), at the dangling bonds in a stack of Si₃N₄ on the polar faces of GaN", "X–H + H′₂ → X–H′ + HH′ (X is the site's own atom), at the dangling bond that H168 leaves in a stack of Si₃N₄ on the polar faces of Al₀.₂₅Ga₀.₇₅N, and in stacks of the same bonding, by the channel's share of Al"], "model": "The clean cell has 292 atoms and is 11.5 × 11.5 Å in the plane. It repeats 12 Å of GaN and 11 Å of amorphous Si₃N₄, with no vacuum. In the plane the GaN has r²SCAN's lattice constant (a = 3.184 Å). The film is one small network of about 3.0 g/cm³, which stands in for the glass. 10% of its atoms are H, which its band edges and permittivity leave out. Interface 1 has 13 Ga–N bonds to the film. Interface 2 has seven N–Si bonds to the film, with three threefold N atoms left unbonded to it. Both faces' bonding was chosen by counting electrons, to fill every bond and to offset the crystal's polarisation. In r²SCAN the highest filled level, which lies mostly on N in the film, is 0.4 eV over the channel's valence edge. The cell has one twofold N atom, five fourfold N atoms and one fivefold Si atom. The cell is one of 48 networks that were annealed by switching bonds under a model of springs, with 21 H atoms on chosen sorts of site. The learned potential PET-MAD relaxed the lowest, and r²SCAN chose among eight for a low energy, a clean gap, a small field in the channel and a usual density. The cell was aged until 47 anneals and pushes with PET-MAD proposed nothing that r²SCAN put 0.01 eV lower. r²SCAN then relaxed its atoms and its period. A real interface has many local structures, and this is only one.", "method": "Plane-wave PAW DFT in our DFT code, with waves that fade out about a cutoff of 510 eV and end at 561, the one k-point (¼, ¼, ¼) and 0.01 eV of Gaussian smearing. A model of springs sketched routes for this step, with its possible partners and the sides from which they meet. PET-MAD and another learned potential followed those, and proposed 2 routes. The meta-GGA r²SCAN took a single point at each one's top, and relaxed the ends of each, with all atoms free in a fixed lattice. It ran a climbing-image nudged elastic band of five inner images on 1 of them. The screened hybrid HSE06 then relaxed that route's ends and band again. The values in the double range-separated hybrid HISS are single points on HSE06's structures. The values in r²SCAN+rVV10 and the GGA RPBE are single points on r²SCAN's structures. The periodic images of each stage's fitted dipole are removed by this study's own model of layered dielectrics. Every functional's start, top and end were solved with a search for lower electronic states. This is one step at one site of one model, and another mechanism can be lower. The energies have no vibrations, tunnelling or temperature.", "known_errors": "Against 10 measured activation energies of H₂'s reaction with dangling bonds and of the H's loss, with zero-point terms, HSE06 was 0.35 eV off on average (16% of their size). That missed our marks, but beat predicting no change between like cases. The others' mean misses were: HISS 0.36 eV (17%), r²SCAN 0.39 eV (18%). At the Si and Ge of a channel, its barriers counted from H₂ in the gas were on average 0.33 eV too low (21%), and its energies to free an H atom 0.48 eV too high (18%). Some of the measured barriers count from H₂ dissolved in the oxide, which could move that first error by 0.1 eV (6%) either way. Those are all in Si, SiGe, SiC or SiO₂, and no other material's, passivant's or step's energy was checked. In 162 cases drawn at random, a wider search from another seed found a top over 0.1 eV lower in r²SCAN for 11, by up to 1.05 eV (65% of its barrier). In 124 cases, VASP's r²SCAN barrier on the same structures differed by 0.01 eV on average (0.9%).", "conventions": "The reaction energy is the end's less the start's. Each is this route's own local minimum, with the reactants or the products side by side, and their lowest form can lie well under it. Atoms keep their numbers in the clean stack, but for added ones and the site's own H, which follow those, and z runs across the layers. Each near atom is given in one periodic image, so a bond may cross the cell's edge. An IAO charge is an atom's charge in our DFT code's intrinsic atomic orbitals.", "bonds_in_HSE06": {"broken": ["Si167–H293", "H294–H295"], "formed": ["Si167–H294", "H293–H295"]}, "barrier_eV": {"HSE06": 1.82, "HISS": 2.03, "r²SCAN": 1.76, "r²SCAN+rVV10": 1.74, "RPBE": 1.64}, "reverse_barrier_eV": {"HSE06": 2.49, "HISS": 2.7, "r²SCAN": 2.47, "r²SCAN+rVV10": 2.47, "RPBE": 2.36}, "reaction_energy_eV": {"HSE06": -0.68, "HISS": -0.67, "r²SCAN": -0.71, "r²SCAN+rVV10": -0.72, "RPBE": -0.72}, "eV over the neutral passivated site alone and H₂ in the gas": {"start": {"HSE06": 0.89, "HISS": 0.81, "r²SCAN": 0.84, "r²SCAN+rVV10": 0.73, "RPBE": 1.23}, "top": {"HSE06": 2.7, "HISS": 2.84, "r²SCAN": 2.6, "r²SCAN+rVV10": 2.47, "RPBE": 2.87}, "end": {"HSE06": 0.21, "HISS": 0.14, "r²SCAN": 0.13, "r²SCAN+rVV10": 0.01, "RPBE": 0.52}}, "agreement_of_the_functionals": {"spread_of_the_barrier": "0.39 eV, or 21% of HSE06's barrier", "all_give_the_reaction_energy_one_sign": true}, "paths": {"HSE06": {"distance_along_it_angstrom": [0.0, 1.17, 2.35, 3.26, 4.08, 4.83, 5.73], "uncorrected_energy_eV": [0.0, 0.31, 1.82, 0.37, -0.28, -0.56, -0.68], "lengths_angstrom": {"Si167–H293": [1.46, 1.47, 1.71, 2.34, 2.77, 3.07, 3.33], "Si167–H294": [3.31, 2.6, 1.74, 1.51, 1.47, 1.47, 1.47], "H293–H295": [1.55, 1.57, 1.04, 0.75, 0.75, 0.75, 0.75], "H294–H295": [0.74, 0.74, 1.05, 1.64, 1.79, 2.01, 2.52]}}, "r²SCAN": {"distance_along_it_angstrom": [0.0, 0.01, 1.32, 2.31, 3.36, 4.54, 5.62], "uncorrected_energy_eV": [0.0, 0.0, 0.44, 1.76, 0.2, -0.52, -0.71], "lengths_angstrom": {"Si167–H293": [1.46, 1.46, 1.48, 1.71, 2.45, 2.98, 3.32], "Si167–H294": [3.29, 3.29, 2.46, 1.74, 1.5, 1.47, 1.47], "H293–H295": [1.55, 1.55, 1.56, 1.04, 0.75, 0.74, 0.75], "H294–H295": [0.74, 0.74, 0.74, 1.05, 1.67, 1.94, 2.53]}}}, "hydrogen's_vibrations_in_r²SCAN": {"moving_atoms_with_all_others_held": ["H293", "H294", "H295"], "harmonic_modes_per_cm": {"start": [310, 477, 529, 643, 702, 848, 1010, 2293, 4317], "top": ["1329i", 616, 696, 792, 1115, 1311, 1581, 1921, 1998], "end": [312, 384, 475, 513, 567, 810, 933, 2220, 4333]}, "zero_point_energy_to_add_eV": {"barrier": {"H": -0.068, "D": -0.048}, "reverse_barrier": {"H": -0.032, "D": -0.023}, "reaction_energy": {"H": -0.036, "D": -0.025}}}, "rates": {"about": "Estimates as (kT/h) exp(−barrier/kT), with any zero-point term above, and with no entropy or tunnelling. They are for atoms that already lie as at that end, so the supply of a reactant isn't in them. A barrier under 0.15 eV has none, nor has a path with no top between its ends, or an end that is held or that lies over a dip. The isotope ratio is from the harmonic partition functions of the modes above. An error of 0.1 eV is a factor of 18 at 125 °C, and of 6 at 400 °C.", "forward at 125 °C": {"log10_per_second": {"HSE06": -9.3, "HISS": -11.9, "r²SCAN": -8.5, "r²SCAN+rVV10": -8.2, "RPBE": -7.0}, "spread_in_decades": 4.9, "rate_over_that_with_D_for_every_moving_H": 2.8}, "forward at 400 °C": {"log10_per_second": {"HSE06": 0.0, "HISS": -1.5, "r²SCAN": 0.5, "r²SCAN+rVV10": 0.6, "RPBE": 1.4}, "spread_in_decades": 2.9, "rate_over_that_with_D_for_every_moving_H": 2.3}, "reverse at 125 °C": {"log10_per_second": {"HSE06": -18.2, "HISS": -20.9, "r²SCAN": -17.9, "r²SCAN+rVV10": -17.9, "RPBE": -16.5}, "spread_in_decades": 4.4, "rate_over_that_with_D_for_every_moving_H": 2.3}, "reverse at 400 °C": {"log10_per_second": {"HSE06": -5.3, "HISS": -6.8, "r²SCAN": -5.1, "r²SCAN+rVV10": -5.1, "RPBE": -4.3}, "spread_in_decades": 2.5, "rate_over_that_with_D_for_every_moving_H": 2.1}}, "electrons_in_HSE06": {"gap of GaN, eV": 3.21, "start": {"iao_charges": {"H293": -0.18, "H294": -0.01, "H295": -0.01, "Si167": 1.29}}, "top": {"iao_charges": {"H293": -0.13, "H294": -0.21, "H295": 0.12, "Si167": 1.35}, "localised orbitals over the valence edge of GaN": [{"eV": 0.56, "spin": "both", "filling": 1.0, "largest_shares": {"N5": 0.29, "H294": 0.1, "H293": 0.09, "N248": 0.07}}]}, "end": {"iao_charges": {"H293": 0.02, "H294": -0.17, "H295": -0.02, "Si167": 1.28}}}, "ends_in_HSE06": {"start": [{"atom": "H293", "bonds_angstrom": {"Si167": 1.459}}, {"atom": "H294", "bonds_angstrom": {"H295": 0.743}}, {"atom": "H295", "bonds_angstrom": {"H294": 0.743}}, {"atom": "Si167", "bonds_angstrom": {"H293": 1.459, "N259": 1.738, "N8": 1.749, "N248": 1.805}, "bond_angles_degrees": [103.6, 104.4, 110.4, 112.1, 112.2, 113.4]}], "end": [{"atom": "H293", "bonds_angstrom": {"H295": 0.747}}, {"atom": "H294", "bonds_angstrom": {"Si167": 1.473}}, {"atom": "H295", "bonds_angstrom": {"H293": 0.747}}, {"atom": "Si167", "bonds_angstrom": {"H294": 1.473, "N8": 1.753, "N259": 1.753, "N248": 1.801}, "bond_angles_degrees": [103.8, 105.8, 109.5, 111.2, 112.0, 114.3]}]}, "near_atoms_in_HSE06_angstrom": {"start": {"H295": [0.57, 0.95, -0.09], "H293": [-0.23, -0.38, -0.06], "H294": [1.01, 1.53, 0.08], "Si167": [0.27, -1.69, 0.34], "H163": [-0.5, 1.55, 1.24], "N8": [0.35, -1.6, 2.09], "N11": [-0.53, 1.5, 2.26], "N273": [-0.06, -1.45, -2.44], "N271": [-0.58, 1.58, -2.37], "N248": [1.86, -2.02, -0.43], "Ga23": [-1.03, -0.32, 2.75], "H174": [2.49, 0.87, 1.24], "N259": [-0.97, -2.78, -0.2], "Si227": [-1.2, -0.07, -2.8], "N252": [2.04, 0.55, -2.35], "N13": [2.53, 0.78, 2.25], "Si230": [3.25, 1.08, -1.16], "Si195": [-0.58, -3.0, -1.86], "N5": [-2.73, -0.81, 2.2], "Si189": [1.62, -2.29, -2.17], "N173": [2.86, 2.52, -0.36], "Ga27": [1.21, 2.04, 2.88], "N288": [-2.91, -0.48, -2.35], "N263": [0.08, 3.83, -0.23], "Si204": [1.82, 3.81, -0.74], "H161": [1.46, 3.71, 1.32], "Ga20": [-0.1, -3.41, 2.74], "N256": [-2.33, 3.53, -0.96], "H164": [-3.56, 2.28, 1.14], "N6": [-3.62, 2.28, 2.16], "N175": [-4.78, 1.02, -1.06]}, "top, those over 0.1 Å from the start": {"H295": [0.0, 0.0, 0.0], "H293": [-0.95, -0.43, 0.05], "H294": [1.05, 0.0, 0.13], "Si167": [0.31, -1.57, 0.28], "N248": [1.89, -2.12, -0.46], "N173": [2.73, 2.42, -0.31]}, "end, those over 0.1 Å from the start": {"H295": [-2.06, 1.15, -0.14], "H293": [-2.23, 0.51, 0.2], "H294": [0.04, -0.24, -0.05], "N173": [2.71, 2.39, -0.3]}}, "run_times": ["r²SCAN relaxation in our DFT code (292 atoms): 60 s on 16 vCPUs (AMD EPYC).", "r²SCAN single point with a search for lower states in our DFT code, 4 runs (292 to 294 atoms): 124 to 507 s each on 16 vCPUs (AMD EPYC, Intel Xeon).", "sketches of the reaction's routes from a model of springs: 3 s on 2 vCPUs (Intel Xeon).", "searches for saddles and their ends with a learned potential, and not DFT (294 atoms): 19 s on one shared H100.", "r²SCAN single point in our DFT code, 2 runs (294 atoms): 78 to 123 s each on 16 vCPUs (AMD EPYC 9755, Intel Xeon).", "r²SCAN relaxation of a reaction's end in our DFT code, 4 runs (294 atoms): 141 to 486 s each on 16 vCPUs (AMD EPYC, AMD EPYC 9755, Intel Xeon, Intel Xeon 6975P-C).", "search of the reaction's routes with the learned potential PET-MAD (294 atoms): 1,106 s on 16 vCPUs (AMD EPYC).", "r²SCAN elastic band in our DFT code (294 atoms): 2,599 s on 16 vCPUs (Intel Xeon).", "HSE06 relaxation in our DFT code (292 atoms): 520 s on 16 vCPUs (AMD EPYC).", "HSE06 single point with a search for lower states in our DFT code (292 atoms): 599 s on 32 vCPUs (AMD EPYC).", "HSE06 relaxation of a reaction's end in our DFT code, 2 runs (294 atoms): 389 to 776 s each on 16 vCPUs (AMD EPYC 9755, Intel Xeon).", "HSE06 elastic band in our DFT code (294 atoms): 3,080 s on 32 vCPUs (AMD EPYC).", "HSE06 single point with a search for lower states in our DFT code, 3 runs (294 atoms): 41 to 43 s each on one H100.", "HISS single point with a search for lower states in our DFT code, 3 runs (294 atoms): 53 to 66 s each on one H100.", "HISS single point with a search for lower states in our DFT code (292 atoms): 620 s on 32 vCPUs (AMD EPYC).", "RPBE single point with a search for lower states in our DFT code, 4 runs (292 to 294 atoms): 96 to 187 s each on 16 vCPUs (AMD EPYC, Intel Xeon).", "r²SCAN+rVV10 single point with a search for lower states in our DFT code, 4 runs (292 to 294 atoms): 159 to 318 s each on 16 vCPUs (AMD EPYC, AMD EPYC 9755, Intel Xeon).", "r²SCAN displacements of hydrogen in our DFT code, 3 runs (294 atoms): 662 to 1,555 s each on 16 vCPUs (AMD EPYC, Intel Xeon)."]}